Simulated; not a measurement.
{"formula": "MgTiWO6", "space_group": "P-31c", "property": "electric field gradients and quadrupole couplings", "method": {"name": "r²SCAN", "program": "dft", "known_error": "In our tests on 74 crystals, 83 quadrupole couplings of various elements lay typically 10% from the measured ones, and within 25% four times in five, though small ones can be far off."}, "notes": ["The gradients are for atoms at rest. Vzz is the tensor's principal value of largest size. A coupling is the size of eQVzz/h, for the isotope's tabulated quadrupole moment Q (Stone, IAEA, INDC(NDS)-0833, 2021).", "Spin–orbit coupling is left out, which can move the gradients at and beside W. In our tests it moved some heavy elements' by next to nothing, and Bi's in Bi₂Se₃ by over half.", "We haven't compared a gradient at W with measurement, so the known error doesn't cover it.", "The remaining notes are on the crystal's structure and ground state.", "In a wide-gap oxide of Ti, V, Nb, Ta, Mo or W, the gap in r²SCAN is typically 0 to 15% below the measured edge of absorption, by our tests."], "caution": "Some of these results are doubtful; see the notes after them.", "structure": {"cell": {"a": 5.034, "c": 9.008}, "sites": [["Mg", "2b", 0, 0, 0], ["Ti", "2c", "1/3", "2/3", 0.25], ["W", "2d", "2/3", "1/3", 0.25], ["O", "12i", 0.0059, 0.3557, 0.6345]], "relaxed_in": "r²SCAN", "starting_structure": "a calculated one from the Alexandria database"}, "values": {"sites": {"Mg": {"Vzz_1e21_V_per_m2": 0.108, "asymmetry": 0.0, "isotope": "25Mg", "quadrupole_coupling_size_MHz": 0.522, "highest_NQR_line_MHz": 0.157}, "Ti": {"Vzz_1e21_V_per_m2": 1.07, "asymmetry": 0.0, "Vzz_axis": "along c", "isotope": "49Ti", "quadrupole_coupling_size_MHz": 6.41, "highest_NQR_line_MHz": 1.37}, "W": {"Vzz_1e21_V_per_m2": 10.3, "asymmetry": 0.0}, "O": {"Vzz_1e21_V_per_m2": 1.77, "asymmetry": 0.84, "isotope": "17O", "quadrupole_coupling_size_MHz": 1.09, "highest_NQR_line_MHz": 0.297}}}, "ground_state": {"method": "r²SCAN", "program": "dft", "energy_above_hull_meV_per_atom": 83, "magnetic_order": "none"}, "notes_on_the_results": {"notes": ["Where the asymmetry is near 1, Vzz's sign and axis say little."]}, "run_times": {"this_property": ["r²SCAN single point with electric field gradients (18 atoms, 256 k-points): 14 s on 4 vCPUs (AMD EPYC)."]}}